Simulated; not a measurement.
{"formula": "AlCrGeO6", "space_group": "P4_2nm", "property": "relaxed structure and formation energy", "method": {"name": "r²SCAN+U (U = 1 eV on Cr)", "program": "dft", "known_error": "On oxides and halides with a U in our tests, it missed measured formation enthalpies by 0.03 eV per atom and volumes by 1% on average. Its competing phases and elements may have used one too. Put on one zero, their energies agreed within 0.13 meV per atom in nine of ten, but about one magnetic run in fifty ended in another state."}, "notes": ["A learned potential took the relaxation's first steps, and DFT finished it. No distortion of lower symmetry was looked for, except any that an order of spins or orbitals brings, so the crystal may be unstable against one.", "The hull is built from a list of measured and predicted phases of these elements, in the same method. Most of those were relaxed by a learned potential and then loosely by DFT, which in a few left the potential's cell as it was.", "The energies of the metals with a U, and of O₂, F₂ and Cl₂, each have a shift that is fitted to measured formation enthalpies.", "The states at the Fermi level are averaged over about 0.1 eV.", "A label such as O1 counts that element's sites, in the structure's order.", "The formation energy is relative to fcc Al, Cr's fitted energy, diamond Ge and O₂'s fitted energy.", "Our list of phases has no other structure of this formula, so none was compared.", "r²SCAN+U can choose the wrong magnetic order, or give one to a crystal that really has none."], "caution": "Some of these results are doubtful; see the notes after them.", "values": {"formation_energy_eV_per_atom": -2.207, "energy_above_hull_meV_per_atom": 76, "band_gap_eV": 0.0, "states_at_fermi_level_per_eV_per_atom": 0.08, "unenhanced_sommerfeld_coefficient_mJ_per_K2_per_mol_of_atoms": 0.19, "density_g_per_cm3": 4.99, "volume_Å3_per_atom": 9.16, "magnetic_order": "ferromagnetic", "kind_of_order_is_decided_in_this_method": true, "net_moment_μB_per_formula_unit": 1.0, "dimensions_of_bonding": 3, "is_polar": true, "nearest_neighbours_Å": {"Cr–O": 1.86, "Al–O": 1.88, "Ge–O": 1.88}, "neighbours": {"Al": "6 O (2 at 1.88 and 4 at 1.89 Å) [AlO₆ octahedron, angles 80 to 99°]", "Cr": "6 O (2 at 1.86 and 4 at 1.87 Å) [CrO₆ octahedron, angles 81 to 99°]", "Ge": "6 O (4 at 1.88 and 2 at 1.89 Å) [GeO₆ octahedron, angles 80 to 99°]", "O1": "1 Cr at 1.87 Å, 1 Al at 1.88 Å and 1 Ge at 1.89 Å", "O2": "1 Cr at 1.87 Å, 1 Ge at 1.88 Å and 1 Al at 1.89 Å", "O3": "1 Cr at 1.86 Å, 1 Ge at 1.88 Å and 1 Al at 1.89 Å"}, "shortest_distances_of_other_pairs_Å": {"Al–Cr": 2.86, "Al–Ge": 2.86, "Cr–Ge": 2.87}, "lowest_mixture_of_other_formulas": [{"formula": "Al2GeO5", "space_group": "P-1", "share_of_atoms": 0.444, "formation_energy_eV_per_atom": -2.854, "structure_is_by_analogy": true}, {"formula": "Cr5O12", "space_group": "Pbcn", "share_of_atoms": 0.378, "formation_energy_eV_per_atom": -1.84, "structure_is_from": "the Materials Project"}, {"formula": "GeO2", "space_group": "P4_2/mnm", "share_of_atoms": 0.167, "formation_energy_eV_per_atom": -1.917, "structure_is_from": "the Materials Project"}, {"formula": "O2", "share_of_atoms": 0.011}], "energy_above_that_mixture_meV_per_atom": 76}, "structure": {"cell": {"a": 4.382, "c": 8.584}, "sites": [["Al", "2a", 0, 0, 0], ["Cr", "2a", 0, 0, 0.3327], ["Ge", "2a", 0, 0, 0.6671], ["O", "4c", 0.1957, 0.1957, 0.1671], ["O", "4c", 0.195, 0.195, 0.4989], ["O", "4c", 0.1992, 0.1992, 0.8329]], "relaxed_in": "r²SCAN+U (U = 1 eV on Cr)", "before_relaxation": {"source": "a calculated one from the Alexandria database", "space_group": "P4_2nm", "cell": {"a": 4.452, "c": 8.731}, "sites": [["Al", "2a", 0, 0, 0], ["Cr", "2a", 0, 0, 0.3328], ["Ge", "2a", 0, 0, 0.6675], ["O", "4c", 0.196, 0.196, 0.1652], ["O", "4c", 0.1965, 0.1965, 0.5008], ["O", "4c", 0.1969, 0.1969, 0.8339]]}}, "notes_on_the_results": {"notes": ["Through its 6 O, Al shares edges with 1 Cr and 1 Ge, and corners with 4 Cr and 4 Ge. Through its 6 O, Cr shares edges with 1 Al and 1 Ge, and corners with 4 Al and 4 Ge. Through its 6 O, Ge shares edges with 1 Al and 1 Cr, and corners with 4 Al and 4 Cr.", "Occupations of the d shells' natural orbitals, out of 1 for each spin, with U = 1 eV on Cr: Cr, majority 0.98, 0.52, 0.49, 0.45, 0.42 and minority 0.37 × 2, 0.25, 0.23, 0.11.", "The electrons with a U may settle in several states, and this is the lowest that a search found in this cell.", "It has no gap, as the valence and conduction bands overlap, by at least 0.24 eV.", "The crystal comes out as a metal with its U, which suits insulators: a U favours moments, and an order of charges or orbitals that would open a gap can be missed."]}, "run_times": {"relaxation_and_ground_state": ["The learned potential PET-OMat, first guess at the structure, which DFT may not use (18 atoms): 10 s on 4 vCPUs (Intel Xeon).", "r²SCAN+U single point, 19 runs (18 atoms): from 15 s (36 k-points, spin-polarised, light settings) to 44 s (216 k-points, spin-polarised, light settings) on 4 vCPUs (AMD EPYC), summing to 7.9 min.", "r²SCAN+U single point, 14 runs (spin-polarised): from 13 s (18 atoms, 150 k-points, light settings) to 97 s (36 atoms, 256 k-points) on 16 vCPUs (AMD EPYC), summing to 7.4 min.", "r²SCAN+U search for the lowest filling of the orbitals, 2 runs (18 atoms, 18 k-points, spin-polarised, light settings): 17 to 94 s each on 4 vCPUs (AMD EPYC).", "r²SCAN+U relaxation, 3 runs (spin-polarised): from 24 s (18 atoms, 216 k-points, 6 steps) to 71 s (36 atoms, 144 k-points, 5 steps) on 16 vCPUs (AMD EPYC), summing to 2.0 min.", "r²SCAN+U single point with band energies, 4 runs (18 atoms, 512 k-points, spin-polarised): from 23 s (bands at 22 k-points) to 61 s (bands at 423 k-points) on 16 vCPUs (AMD EPYC), summing to 2.5 min.", "Together these used 3.8 vCPU-hours."]}}